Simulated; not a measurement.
{"formula": "SrNiSn3", "space_group": "I4mm", "property": "plasma frequency and Fermi velocity", "method": {"name": "r²SCAN", "program": "The DFT code and BoltzTraP2 26.3.1", "known_error": "In our tests on 28 metals, its plasma frequencies missed the measured ones by 13% in the median and were mostly too high, most of all in the magnets Fe and FeSn, at 1.7 and 2.6 times the measured."}, "notes": ["BoltzTraP2 interpolated the bands from 990 irreducible k-points. The sums over the Fermi surface are at 300 K, without spin–orbit coupling. The plasma frequency is Drude's, unscreened. All electrons are taken to have one mean free path λ, which isn't calculated. Correlations that make electrons heavier are left out."], "structure": {"cell": {"a": 4.74, "c": 10.917}, "sites": [["Sr", "2a", 0, 0, 0], ["Ni", "2a", 0, 0, 0.3406], ["Sn", "2a", 0, 0, 0.5687], ["Sn", "4b", 0, 0.5, 0.2497]], "relaxed_in": "r²SCAN", "starting_structure": "a measured one from the Crystallography Open Database"}, "values": {"plasma_frequency_eV": 4.21, "rms_fermi_velocity_1e5_m_per_s": 6.9, "resistivity_times_mean_free_path_1e-16_ohm_m2": 20.3, "lowest_plasma_frequency_eV": 3.78, "highest_plasma_frequency_eV": 4.41, "resistivity_times_mean_free_path_along_best_axis_1e-16_ohm_m2": 19.2, "resistivity_times_mean_free_path_along_worst_axis_1e-16_ohm_m2": 23.0}, "ground_state": {"method": "r²SCAN", "program": "dft", "energy_above_hull_meV_per_atom": 7, "magnetic_order": "none"}, "notes_on_the_results": {"notes": ["The plasma frequency is 4.41 eV in the ab plane and 3.78 along c, with a root mean square of 4.21.", "The resistivity times λ is 19.2 × 10⁻¹⁶ Ω m² in the ab plane and 23.0 along c, with a harmonic mean of 20.3."]}, "run_times": {"this_property": ["r²SCAN single point with band energies, 5 runs (5 atoms, 400 k-points): from 17 s (bands at 66 k-points) to 32 s (bands at 320 k-points) on 4 vCPUs, summing to 2.3 min.", "r²SCAN single point with band energies, 2 runs (5 atoms, 400 k-points): 13 s (bands at 399 k-points) and 21 s (bands at 990 k-points) on 16 vCPUs (AMD EPYC).", "BoltzTraP2, band interpolation and Boltzmann transport, 4 runs (5 atoms, 5 bands): from 8 s (66 irreducible k-points) to 14 s (990 irreducible k-points) on 4 vCPUs (AMD EPYC), summing to 41 s.", "Together these used 21 vCPU-minutes."]}}